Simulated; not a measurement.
{"formula": "ZnGa4As4S", "space_group": "R3m", "property": "relaxed structure and formation energy", "method": {"name": "r²SCAN", "program": "dft", "known_error": "On compounds other than oxides and halides in our tests, it missed measured formation enthalpies by 0.06 eV per atom and volumes by 1.6% on average. Its competing phases and elements may have used one too. Put on one zero, their energies agreed within 0.13 meV per atom in nine of ten, but about one magnetic run in fifty ended in another state."}, "notes": ["A learned potential took the relaxation's first steps, and DFT finished it. No distortion of lower symmetry was looked for, except any that an order of spins or orbitals brings, so the crystal may be unstable against one.", "The hull is built from a list of measured and predicted phases of these elements, in the same method. Most of those were relaxed by a learned potential and then loosely by DFT, which in a few left the potential's cell as it was.", "A label such as Ga1 counts that element's sites, in the structure's order.", "Our list of phases has no other structure of this formula, so none was compared."], "structure": {"cell": {"a": 3.977, "c": 48.6}, "sites": [["Zn", "3a", 0, 0, 0], ["Ga", "3a", 0, 0, 0.1994], ["Ga", "3a", 0, 0, 0.3978], ["Ga", "3a", 0, 0, 0.6003], ["Ga", "3a", 0, 0, 0.7985], ["As", "3a", 0, 0, 0.1486], ["As", "3a", 0, 0, 0.5496], ["As", "3a", 0, 0, 0.7477], ["As", "3a", 0, 0, 0.9505], ["S", "3a", 0, 0, 0.3501]], "relaxed_in": "r²SCAN", "before_relaxation": {"source": "a calculated one, made by putting other elements into a structure from the Materials Project or the Crystallography Open Database and relaxing it with the learned potential PET-OMat", "space_group": "R3m", "cell": {"a": 4.035, "c": 49.407}, "sites": [["Zn", "3a", 0, 0, 0], ["Ga", "3a", 0, 0, 0.1994], ["Ga", "3a", 0, 0, 0.3976], ["Ga", "3a", 0, 0, 0.6003], ["Ga", "3a", 0, 0, 0.7984], ["As", "3a", 0, 0, 0.1486], ["As", "3a", 0, 0, 0.5496], ["As", "3a", 0, 0, 0.7476], ["As", "3a", 0, 0, 0.9506], ["S", "3a", 0, 0, 0.3501]]}}, "values": {"formation_energy_eV_per_atom": -0.537, "energy_above_hull_meV_per_atom": 22, "cohesive_energy_eV_per_atom": 3.26, "band_gap_eV": 1.04, "gap_is_direct": true, "least_direct_gap_eV": 1.04, "density_g_per_cm3": 5.06, "volume_Å3_per_atom": 22.19, "magnetic_order": "none", "dimensions_of_bonding": 3, "is_polar": true, "nearest_neighbours_Å": {"Ga–S": 2.32, "Zn–As": 2.41, "Ga–As": 2.43}, "neighbours": {"Zn": "1 As at 2.41 Å and 3 S at 2.44 Å [ZnAsS₃ tetrahedron]", "Ga1, Ga3 and Ga4": "4 As at 2.44 to 2.47 Å [GaAs₄ tetrahedron]", "Ga2": "1 S at 2.32 Å and 3 As at 2.43 Å [GaSAs₃ tetrahedron]", "As1, As2 and As3": "4 Ga at 2.43 to 2.47 Å", "As4": "1 Zn at 2.41 Å and 3 Ga at 2.44 Å", "S": "1 Ga at 2.32 Å and 3 Zn at 2.44 Å"}, "shortest_distances_of_other_pairs_Å": {"Zn–Ga": 3.88, "Zn–Zn": 3.98, "Ga–Ga": 3.98}, "lowest_mixture_of_other_formulas": [{"formula": "GaAs", "space_group": "F-43m", "share_of_atoms": 0.8, "formation_energy_eV_per_atom": -0.454, "structure_is_from": "the Materials Project"}, {"formula": "ZnS", "space_group": "F-43m", "share_of_atoms": 0.2, "formation_energy_eV_per_atom": -0.982, "structure_is_from": "the Materials Project"}], "energy_above_that_mixture_meV_per_atom": 22}, "notes_on_the_results": {"notes": ["Through its 1 As and 3 S, Zn shares corners with 6 Zn (Zn–S–Zn 109°) and 6 Ga. Through their 4 As, Ga1 and Ga4 each share corners with 12 Ga (Ga–As–Ga 109 to 110°). Through its 3 As and 1 S, Ga2 shares corners with 3 Zn and 9 Ga (Ga–As–Ga 109 to 110°). Through its 4 As, Ga3 shares corners with 3 Zn and 9 Ga (Ga–As–Ga 109 to 110°).", "The formation energy is relative to hcp Zn, α-Ga, black As (not its usual form) and orthorhombic S₈.", "No moments survive from a start with parallel spins.", "The band gap is direct, at Γ.", "At its size, the gap in r²SCAN is typically 20 to 40% too narrow, by our tests, and can be under half the real one."]}, "run_times": {"relaxation_and_ground_state": ["The learned potential PET-MAD, first guess at the structure, which DFT may not use (10 atoms): 11 s on 4 vCPUs (AMD EPYC).", "r²SCAN single point, 2 runs (10 atoms): 9 s (200 k-points) and 20 s (49 k-points, spin-polarised) on 4 vCPUs (AMD EPYC).", "r²SCAN relaxation (10 atoms, 49 k-points, 4 steps): 14 s on 4 vCPUs (AMD EPYC).", "r²SCAN single point with band energies, 2 runs (10 atoms, 49 k-points): 5 s (bands at 8 k-points) and 22 s (bands at 41 k-points) on 4 vCPUs (AMD EPYC).", "Together these used 5.4 vCPU-minutes."]}}